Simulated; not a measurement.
{"material": "amorphous Y₀.₆Ga₀.₄O₁.₅ on monolayer MoTe₂", "family": "amorphous insulators on monolayer channels", "design": {"channel": "MoTe2", "host": "Y", "guest": "Ga", "share": 0.4, "nitrogen": 0}, "what": "one cell of amorphous Y₀.₆Ga₀.₄O₁.₅", "formula": "Ga17Y25O63", "method": "Quenched from the melt with the learned potential PET-MAD, which also gave the vibrations, and relaxed with its cell in r²SCAN (our DFT code). The gap with vibrations is from one snapshot, so its difference from the gap at rest is noisy. A gap is at Γ. It passes over one filled level for every 20 anions, and up to as many empty ones that are spread over fewer than ten atoms. The optical permittivity is from r²SCAN in VASP.", "check_against_measurements": {"summary": "This method failed its check, against 20 barriers for holes by photoemission on MoS₂ and WS₂ of one or more layers. A change of insulator was 1.31 eV off (root mean square), where 0.5 was allowed and predicting no change gives 1.28. The values were 1.0 eV off, and the worst, one each of TiO₂ and ZnO, 2.5 eV. Three changes of channel on silica were 0.95 eV off, against 0.57. Six conduction edges by internal photoemission were from 0.4 eV too low to 1.4 eV too high. These figures are from before hydrogen was tethered to the anions in the melt. The channel's gap, which the barrier for electrons subtracts, is unchecked, as are the density, the permittivity and the bonds.", "properties": {}}, "caveats": ["By our own rule, a cell is partly crystallised if its cations' strongest Bragg peak is over half a perfect crystal's. Glassy ones have 0.15 to 0.4 of it, and some lie between.", "The hybrid's gaps of these glasses can miss those of real films by about 2 eV either way. Silica's is 9.9 eV against a measured 8.9 (Afanas'ev and Stesmans, 2000)."], "quench_ps": 13.8, "partly_crystallised": false, "density_g_cm3": 4.958, "optical_permittivity_zz": 3.634, "gap_ev": {"r2scan": 3.708, "hse06": 4.777, "dielectric_dependent_pbe0": 5.754, "dielectric_dependent_pbe0_with_vibrations": 5.542}, "cations": {"Ga": {"anions_around": 4.235, "median_bond_angstrom": 1.862}, "Y": {"anions_around": 6.48, "median_bond_angstrom": 2.31}}, "largest_force_left_ev_angstrom": 0.048, "structure_from_learned_potential": {"lattice_angstrom": [[11.411, 0.0, 0.0], [0.0, 11.411, 0.0], [0.0, 0.0, 11.411]], "sites_fractional": [["Y", 0.8348, 0.6561, 0.4992], ["O", 0.2461, 0.0488, 0.7794], ["Y", 0.2083, 0.7917, 0.1765], ["Y", 0.3412, 0.6564, 0.6691], ["Ga", 0.6964, 0.8598, 0.4265], ["Y", 0.3818, 0.2838, 0.3787], ["O", 0.7517, 0.3843, 0.1121], ["Y", 0.1431, 0.4092, 0.2148], ["Y", 0.1268, 0.8264, 0.5386], ["O", 0.5997, 0.1185, 0.9544], ["Y", 0.0032, 0.42, 0.9548], ["O", 0.5714, 0.7032, 0.0128], ["O", 0.3131, 0.2033, 0.0109], ["O", 0.9773, 0.5146, 0.1219], ["O", 0.686, 0.8584, 0.8742], ["O", 0.9614, 0.115, 0.7236], ["O", 0.2301, 0.1987, 0.2735], ["Ga", 0.9327, 0.2654, 0.7591], ["O", 0.7117, 0.5663, 0.8625], ["O", 0.3149, 0.2747, 0.5614], ["Y", 0.614, 0.7425, 0.1984], ["Y", 0.1409, 0.1556, 0.901], ["O", 0.9474, 0.0284, 0.2249], ["Ga", 0.8776, 0.4234, 0.2029], ["Ga", 0.9976, 0.0551, 0.5779], ["O", 0.3342, 0.8675, 0.5883], ["Y", 0.5684, 0.0532, 0.2739], ["O", 0.731, 0.1627, 0.2094], ["O", 0.638, 0.9234, 0.1399], ["O", 0.5172, 0.3432, 0.9915], ["O", 0.8273, 0.4921, 0.3406], ["O", 0.891, 0.7582, 0.8434], ["Y", 0.3302, 0.0693, 0.61], ["O", 0.1549, 0.7537, 0.7307], ["Ga", 0.2818, 0.1122, 0.1425], ["O", 0.7164, 0.52, 0.5596], ["Y", 0.385, 0.7872, 0.4165], ["Y", 0.6184, 0.5041, 0.0233], ["Ga", 0.4835, 0.2012, 0.0647], ["O", 0.7306, 0.0151, 0.4075], ["O", 0.8317, 0.3293, 0.8673], ["O", 0.0223, 0.8159, 0.1183], ["Ga", 0.4224, 0.7105, 0.9626], ["Ga", 0.9936, 0.9701, 0.0728], ["O", 0.145, 0.613, 0.2445], ["Ga", 0.8368, 0.1072, 0.3192], ["O", 0.1741, 0.395, 0.0307], ["O", 0.4771, 0.6608, 0.5304], ["Ga", 0.3881, 0.3636, 0.6713], ["O", 0.9898, 0.219, 0.0044], ["O", 0.5216, 0.4054, 0.4302], ["O", 0.3938, 0.7081, 0.235], ["O", 0.9099, 0.3674, 0.6377], ["Y", 0.6495, 0.3598, 0.2941], ["Y", 0.872, 0.9464, 0.7915], ["O", 0.1499, 0.0337, 0.5241], ["O", 0.4026, 0.2603, 0.7954], ["O", 0.5122, 0.4678, 0.6799], ["Y", 0.0958, 0.4591, 0.6592], ["Y", 0.5869, 0.8703, 0.7064], ["Y", 0.8057, 0.2054, 0.0301], ["O", 0.2142, 0.8769, 0.3521], ["O", 0.0514, 0.5452, 0.8292], ["O", 0.4812, 0.1158, 0.4491], ["Y", 0.1123, 0.0525, 0.3265], ["Ga", 0.6754, 0.968, 0.9959], ["O", 0.0882, 0.3109, 0.7946], ["O", 0.298, 0.7988, 0.0086], ["O", 0.5084, 0.2474, 0.2255], ["O", 0.7686, 0.7504, 0.3295], ["O", 0.6443, 0.2514, 0.7118], ["Y", 0.9131, 0.3408, 0.4462], ["O", 0.727, 0.0013, 0.6795], ["Ga", 0.0076, 0.6836, 0.7659], ["Ga", 0.1184, 0.6014, 0.4037], ["O", 0.9549, 0.1352, 0.4413], ["Ga", 0.5579, 0.5233, 0.531], ["O", 0.002, 0.7169, 0.4033], ["Ga", 0.5393, 0.1715, 0.8046], ["O", 0.5489, 0.8657, 0.3563], ["O", 0.1662, 0.0023, 0.1354], ["O", 0.7429, 0.2529, 0.4307], ["Y", 0.926, 0.6889, 0.2108], ["O", 0.5017, 0.0464, 0.7038], ["O", 0.5708, 0.5359, 0.2097], ["Y", 0.65, 0.132, 0.5589], ["O", 0.0595, 0.9727, 0.9194], ["O", 0.9663, 0.902, 0.6178], ["O", 0.0847, 0.4495, 0.4494], ["O", 0.9801, 0.6214, 0.6196], ["Y", 0.7165, 0.4288, 0.7275], ["O", 0.4301, 0.0537, 0.1381], ["O", 0.777, 0.6799, 0.0858], ["Ga", 0.4072, 0.5519, 0.1949], ["O", 0.2311, 0.6583, 0.5045], ["O", 0.3251, 0.4359, 0.2636], ["Ga", 0.753, 0.7103, 0.9276], ["O", 0.3961, 0.5544, 0.0219], ["O", 0.7013, 0.7869, 0.568], ["O", 0.2818, 0.4766, 0.7345], ["Y", 0.3325, 0.393, 0.9309], ["O", 0.9717, 0.3059, 0.2608], ["O", 0.4224, 0.7617, 0.8064], ["Y", 0.2248, 0.8803, 0.8522], ["O", 0.834, 0.0141, 0.9857]]}, "structure_after_r2scan": {"lattice_angstrom": [[11.376, 0.174, 0.092], [0.174, 11.408, 0.109], [0.092, 0.109, 11.401]], "sites_fractional": [["Y", 0.8357, 0.6492, 0.4979], ["O", 0.2476, 0.0504, 0.7785], ["Y", 0.2075, 0.7978, 0.1749], ["Y", 0.3459, 0.6522, 0.6671], ["Ga", 0.6962, 0.8569, 0.4258], ["Y", 0.3793, 0.2856, 0.3811], ["O", 0.7573, 0.3866, 0.1111], ["Y", 0.1428, 0.4128, 0.2147], ["Y", 0.1262, 0.8247, 0.5366], ["O", 0.5981, 0.1166, 0.9535], ["Y", 0.0, 0.4161, 0.9573], ["O", 0.5698, 0.7046, 0.0153], ["O", 0.3194, 0.2066, 0.0138], ["O", 0.9797, 0.5165, 0.1214], ["O", 0.6865, 0.86, 0.877], ["O", 0.9506, 0.1154, 0.7204], ["O", 0.2316, 0.2013, 0.2771], ["Ga", 0.9346, 0.265, 0.7605], ["O", 0.7117, 0.569, 0.8607], ["O", 0.3121, 0.2772, 0.5656], ["Y", 0.6144, 0.7413, 0.1991], ["Y", 0.1495, 0.1544, 0.9088], ["O", 0.945, 0.0371, 0.2241], ["Ga", 0.8785, 0.4274, 0.2037], ["Ga", 0.9976, 0.0561, 0.579], ["O", 0.3305, 0.8647, 0.5883], ["Y", 0.5684, 0.052, 0.2755], ["O", 0.7254, 0.1645, 0.2084], ["O", 0.6432, 0.9221, 0.1434], ["O", 0.5225, 0.3458, 0.9926], ["O", 0.8265, 0.4933, 0.3416], ["O", 0.8932, 0.7582, 0.8449], ["Y", 0.3285, 0.0679, 0.6065], ["O", 0.1561, 0.747, 0.7299], ["Ga", 0.2853, 0.1156, 0.1467], ["O", 0.7173, 0.513, 0.5593], ["Y", 0.3837, 0.7882, 0.4148], ["Y", 0.6186, 0.5058, 0.0237], ["Ga", 0.4855, 0.2019, 0.0643], ["O", 0.7289, 0.0123, 0.4078], ["O", 0.8297, 0.3286, 0.8681], ["O", 0.0213, 0.8233, 0.1208], ["Ga", 0.4222, 0.7123, 0.9614], ["Ga", 0.9915, 0.9779, 0.0724], ["O", 0.1445, 0.6173, 0.2416], ["Ga", 0.8318, 0.1122, 0.323], ["O", 0.173, 0.3916, 0.03], ["O", 0.4786, 0.6569, 0.5221], ["Ga", 0.3869, 0.3627, 0.6727], ["O", 0.989, 0.2142, 0.0066], ["O", 0.5233, 0.3978, 0.4323], ["O", 0.3931, 0.7116, 0.2334], ["O", 0.9116, 0.3684, 0.6376], ["Y", 0.6476, 0.3545, 0.2883], ["Y", 0.8714, 0.9473, 0.7928], ["O", 0.1504, 0.036, 0.5227], ["O", 0.4037, 0.2622, 0.8], ["O", 0.507, 0.4697, 0.6785], ["Y", 0.0965, 0.4557, 0.6584], ["Y", 0.5893, 0.8681, 0.7088], ["Y", 0.8045, 0.2052, 0.0305], ["O", 0.2108, 0.8799, 0.3503], ["O", 0.0461, 0.5385, 0.8279], ["O", 0.4804, 0.1158, 0.4509], ["Y", 0.1087, 0.0589, 0.3251], ["Ga", 0.6761, 0.9678, 0.9982], ["O", 0.0883, 0.3049, 0.7962], ["O", 0.2946, 0.8028, 0.0035], ["O", 0.5042, 0.2474, 0.2253], ["O", 0.7684, 0.7466, 0.329], ["O", 0.6435, 0.2499, 0.7101], ["Y", 0.9129, 0.3417, 0.4468], ["O", 0.7262, 0.9974, 0.6781], ["Ga", 0.0088, 0.6808, 0.7645], ["Ga", 0.1212, 0.602, 0.4029], ["O", 0.953, 0.1349, 0.4415], ["Ga", 0.5595, 0.5174, 0.5269], ["O", 0.0009, 0.7178, 0.4027], ["Ga", 0.5387, 0.1676, 0.8029], ["O", 0.5483, 0.8647, 0.3572], ["O", 0.1669, 0.0124, 0.1328], ["O", 0.7468, 0.2479, 0.4243], ["Y", 0.9288, 0.6914, 0.2104], ["O", 0.5008, 0.0456, 0.7027], ["O", 0.5699, 0.5338, 0.2105], ["Y", 0.6493, 0.1306, 0.5587], ["O", 0.0619, 0.9757, 0.9194], ["O", 0.9715, 0.903, 0.6237], ["O", 0.0839, 0.4505, 0.4486], ["O", 0.9817, 0.6211, 0.6189], ["Y", 0.7129, 0.4268, 0.7305], ["O", 0.4332, 0.0519, 0.1414], ["O", 0.7783, 0.6782, 0.0862], ["Ga", 0.406, 0.5551, 0.1961], ["O", 0.2335, 0.6559, 0.5017], ["O", 0.3241, 0.4392, 0.2645], ["Ga", 0.7552, 0.7094, 0.9281], ["O", 0.3957, 0.5564, 0.0233], ["O", 0.7021, 0.7829, 0.5685], ["O", 0.2791, 0.4766, 0.7368], ["Y", 0.3342, 0.3973, 0.9327], ["O", 0.9764, 0.3091, 0.2622], ["O", 0.4262, 0.7565, 0.8026], ["Y", 0.2216, 0.8787, 0.844], ["O", 0.8334, 0.0148, 0.9855]]}, "run_times": ["r²SCAN and HSE06 on the channel in our DFT code, 2 runs (3 to 12 atoms): 17 to 235 s each on 16 vCPUs (AMD EPYC, Intel Xeon).", "melt, quench and vibrations of the glass with PET-MAD, 6 runs (105 atoms): 2,072 to 2,583 s each on 4 vCPUs (AMD EPYC).", "r²SCAN relaxation of the glass in our DFT code, 6 runs (105 atoms): 153 to 570 s each on 16 vCPUs (AMD EPYC, Intel Xeon).", "levels of the glass in our DFT code, once with HSE06 and twice with dielectric-dependent PBE0, 6 runs (105 atoms): 259 to 563 s each on 16 vCPUs (AMD EPYC, Intel Xeon).", "melt and quench of the film with PET-MAD, 16 runs (157 atoms): 2,466 to 3,402 s each on 4 vCPUs (AMD EPYC).", "relaxation of the sheet on the film with PET-MAD and D3, 16 runs (193 atoms): 459 to 888 s each on 4 vCPUs (AMD EPYC, Intel Xeon).", "r²SCAN+rVV10 relaxation of the stack in our DFT code, 15 runs (193 atoms): 101 to 223 s each on 16 vCPUs (AMD EPYC, Intel Xeon).", "r²SCAN+rVV10 relaxation of the stack in our DFT code, with no result as it stopped with an error, 2 runs: 400 to 484 s each on 16 vCPUs (AMD EPYC)."]}